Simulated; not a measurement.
{"formula": "Cd", "space_group": "P6_3/mmc", "property": "the elastic constants, and the bulk, shear and Young's moduli", "method": {"name": "small strains, starting from the crystal as relaxed in r²SCAN", "program": "our DFT code", "run_in": "r²SCAN", "as_run": ["Our DFT code strained the relaxed crystal, in r²SCAN."], "by_quantity": ["bulk modulus: r²SCAN, Hill's mean"], "in_general": "The cell is strained slightly along each independent direction, its atoms are relaxed, and the elastic constants are read from the stresses, in the ground state's own method and magnetic order. The moduli are Hill's means for a dense polycrystal at 0 K. They say how a perfect crystal gives at first, and nothing of when it yields or breaks. Our DFT code, VASP or ABINIT gives the forces and stresses, and our own scripts fit the constants to them. Outside our DFT code they also relax the atoms, and they correct VASP's stress for its cutoff."}, "notes": ["Our DFT code strained the relaxed crystal, in r²SCAN."], "caution": "Some of these results are doubtful; see the notes after them.", "values": {"bulk_modulus_in_GPa": 48, "shear_modulus_in_GPa": 23, "Young's_modulus_in_GPa": 60}, "structure": {"cell": {"a": 2.956, "c": 5.846}, "sites": [["Cd", "2c", "1/3", "2/3", 0.25]], "relaxed_in": "r²SCAN", "starting_structure": "a measured one from the Crystallography Open Database"}, "notes_on_the_results": {"notes": ["Elastic constants in GPa (atoms relaxed under strains of about 2%, x along a and y in the plane of a and b): C₁₁ = 127, C₁₂ = 47.5, C₁₃ = 32.4, C₃₃ = 38.3, C₄₄ = 15.9.", "A polycrystal, by Hill's mean: bulk modulus 47.6 GPa, shear modulus 23.1 GPa, Young's modulus 59.7 GPa, Poisson's ratio 0.29. The crystal is so anisotropic that the mean is only a rough guide, since Reuss's and Voigt's bounds put the bulk modulus between 37.7 and 57.5 GPa."]}, "run_times": {"this_calculation": ["Our DFT code, r²SCAN relaxation in a fixed cell for the elastic constants, 4 runs (2 atoms, 10,976 k-points): from 4 s (1 step) to 73 s (3 steps) on 16 vCPUs, summing to 1.9 min."]}}